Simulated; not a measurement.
{"formula": "CaGa2S4", "space_group": "Cccm", "property": "pair of antisites", "of": {"defect": "Ca and Ga on each other's sites", "ends_as": "another defect, in which an exchanged atom lies far from the site that it was given", "charge": 0}, "method": {"name": "r²SCAN supercell, relaxed in a fixed cell", "program": "dft", "known_error": "It wasn't checked against measurement; in our tests larger cells changed it by up to 0.52 eV, and may change it by more where the two atoms aren't neighbours or leave their sites."}, "notes": ["Two nearby atoms of unlike elements, from among Ca and Ga, were exchanged in a supercell of 70 atoms that repeats every 10.2 Å, and all atoms were relaxed in the fixed cell.", "Only the neutral defect was calculated, though in a crystal with a gap a charged one may cost less.", "The remaining notes are on the crystal's structure and ground state.", "A real form can lie above another if it is made at high pressure or temperature. DFT can also misrank two forms, as r²SCAN puts rutile above anatase, and hcp Co above bcc.", "The gap in r²SCAN is typically 20 to 30% too narrow, by our tests."], "caution": "Some of these results are doubtful; see the notes after them.", "values": {"energy_to_exchange_two_nearby_atoms_eV": 3.71}, "structure": {"cell": {"a": 6.01, "b": 10.151, "c": 10.178}, "sites": [["Ca", "4a", 0, 0, 0.25], ["Ga", "8l", 0.0015, 0.2661, 0], ["S", "8k", 0.25, 0.25, 0.1697], ["S", "8l", 0.227, 0.9187, 0]], "relaxed_in": "r²SCAN", "starting_structure": "a calculated one from the Materials Project"}, "ground_state": {"method": "r²SCAN", "program": "dft", "energy_above_hull_meV_per_atom": 18, "magnetic_order": "none"}, "notes_on_the_results": {"notes": ["The cheapest pair that stays exchanged is Ca–Ga (4.59 Å), whose exchange takes 3.71 eV.", "The exchanged Ga ends 1.5 Å from the site that it was given, so the energy is that of what the swap turns into, and not of a plain pair of antisites. The distances that shorten by 0.4 Å or more, to under 3.6 Å, are 2 Ga–S from 3.06 to 2.26 Å, 1 Ca–S from 3.59 to 2.94 Å, 2 Ga–S from 3.00 to 2.40 Å, 2 Ga–Ga from 3.71 to 3.13 Å and 1 Ga–S from 3.69 to 3.22 Å. In all, 1 Ga and 1 S move by 0.7 to 1.5 Å.", "The crystal's gap in r²SCAN is 3.06 eV, and the swap leaves 2.0 empty states in it, about 2.0 eV above the valence band.", "A learned potential (PET-OMat) gave DFT its first guesses, and found no other low minimum by pushing the atoms around this pair, leaving aside any in which it goes back. Also relaxed: Ca–Ga (4.60 Å), 0.06 eV higher. Ca–Ga (3.71 Å) doesn't count, since on relaxing one of the two atoms goes back to its own site. But the exchange of Ca–Ga (3.71 Å) then leaves another defect, with an atom of Ca 3.0 Å from the nearest Ca site. That takes only about 1.7 eV, on the relaxation's k-points and with no further check, so the crystal may disorder more easily than its swap suggests.", "The remaining notes are on the crystal's structure and ground state.", "The crystal lies 18 meV per atom above another structure of this formula, one from the Materials Project in space group Fddd."]}, "run_times": {"this_property": ["The learned potential PET-OMat, relaxations of a supercell with an antisite pair, 2 runs (70 atoms): 63 s (2 defect positions) and 68 s (1 defect position) on 16 vCPUs (AMD EPYC).", "r²SCAN relaxation in a fixed cell, 4 runs (70 atoms, 6 k-points): from 35 s (5 steps) to 1.9 min (23 steps) on 16 vCPUs (AMD EPYC), summing to 4.2 min.", "r²SCAN single point, 8 runs (70 atoms): from 33 s (6 k-points, spin-polarised) to 46 s (15 k-points) on 16 vCPUs (AMD EPYC), summing to 5.3 min.", "r²SCAN single point, 2 runs (14 atoms): 9 s (30 k-points) and 11 s (75 k-points) on 4 vCPUs (AMD EPYC).", "Together these used 3.2 vCPU-hours.", "Its runs, timed or not, include those on the perfect crystal."]}}